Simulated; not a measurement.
{"material": "amorphous Si₉₁Al₉ oxynitride with 47% N", "family": "silicate glasses and oxynitrides", "design": {"base": "Si", "second": "Al", "second_percent": 9, "third": null, "third_percent": 0, "fourth": null, "fourth_percent": 0, "nitrogen": 47}, "nominal_atomic_percent": {"Al": 3.48, "N": 28.8, "O": 32.48, "Si": 35.23}, "method": "One cell of this glass, which learned potentials quenched from the melt and DFT then relaxed. One cell's values scatter about the glass's. Springs kept the hot anions from pairing. So fast a quench leaves more disorder than a real glass has, and the composition may really crystallise or unmix. VASP then calculated the cells in r²SCAN+rVV10 at one k-point, without spin. A cell counts as relaxed if no force is over 0.15 eV/Å. A learned potential proposes how the ions follow a strain or a field, and directions in which it slides are pinned. That can leave one cell's modulus a fifth too high. The moduli are Voigt's averages, an upper bound. Neighbours are counted within 1.32 times the cation's usual distance to its three nearest anions, and their means are over the cations. The mean bond length averages each kind of bond's median. The formation energy is from the elements' crystals and molecules, whose runs had their own cutoff and k-meshes, with no correction. The electrons' responses are plain r²SCAN's. The spectrum is of independent electrons on a finer mesh, with the empty bands raised by HSE06's shift. Tauc's line is fitted where α is 30,000 to 200,000 per cm, and no gap is given where it ends well below the cells' lowest transitions. The index is at 633 nm, from ε∞ in a finite field, with that spectrum's dispersion.", "check_against_measurements": {"summary": "Against measurements on dense films and bulk glasses of oxides and oxynitrides, this method's mean error, and its root-mean-square error in a change, were: density 1% low and 5% (45 cases); Young's modulus 18% low and 21% (29 cases); index 1% high and 3% (34 cases); dielectric constant κ 3% low and 37% (76 cases); Tauc gap 13% low and 23% (31 cases, and 1 with no value). Over amorphous materials of all sorts, they were 1% high and 2% for 50 bond lengths, and 1% high and 13% for 53 coordination numbers. No formation energy or thermal conductivity was compared.", "properties": {"density": {"bar": "met", "least_change_taken_as_resolved": "12%"}, "Young's modulus": {"bar": "missed, with an error in a change of 21% (23% among films), against a bar of 11% and 64% for predicting no change", "least_change_taken_as_resolved": "26%"}, "refractive index": {"bar": "missed, with an error in a change of 4.1% among films, against a bar of 3.5% and 19% for predicting no change", "least_change_taken_as_resolved": "7%"}, "dielectric constant κ": {"bar": "missed, with an error in a change of 37% (45% among films), against a bar of 15% and 90% for predicting no change", "least_change_taken_as_resolved": "57%"}, "Tauc gap": {"bar": "missed, with an error in a change of 23%, against a bar of 9% and 39% for predicting no change", "least_change_taken_as_resolved": "26%"}, "mean bond length": {"bar": "missed, with an error in a change of 2.7% among films, against a bar of 2% and 22% for predicting no change", "least_change_taken_as_resolved": "4%"}, "mean coordination number": {"bar": "missed, with an error in a change of 13% (15% among films), against a bar of 10% and 69% for predicting no change", "least_change_taken_as_resolved": "17%"}}}, "atoms_in_the_cell": {"Al": 3, "N": 29, "O": 33, "Si": 36}, "density_g_per_cm3": 2.763, "youngs_modulus_gpa": 151.713, "mean_coordination": 4.0, "mean_bond_length_angstrom": 1.694, "formation_energy_ev_per_atom": -2.014, "bulk_modulus_gpa": 101.72, "shear_modulus_gpa": 60.616, "failures": [], "structure_from_the_learned_potential": {"cubic_cell_side_angstrom": 10.696, "positions_angstrom": {"Al": [[2.958, 8.871, 8.979], [2.948, 7.565, 6.535], [7.178, 0.563, 2.598]], "N": [[6.507, 7.566, 8.107], [2.091, 2.425, 4.425], [5.943, 2.002, 2.829], [5.88, 9.474, 9.551], [0.277, 6.364, 2.326], [6.664, 6.662, 0.065], [2.223, 4.947, 3.416], [8.046, 1.671, 7.144], [10.086, 1.735, 5.145], [1.337, 1.462, 10.38], [4.714, 3.874, 4.595], [1.323, 10.656, 4.909], [3.451, 2.439, 8.739], [6.295, 5.749, 5.935], [7.843, 10.247, 3.936], [10.345, 3.942, 3.677], [3.649, 0.424, 3.134], [8.577, 8.184, 10.139], [3.494, 3.205, 2.115], [9.151, 5.482, 0.573], [8.586, 6.406, 6.49], [4.328, 1.091, 0.403], [2.319, 4.871, 8.813], [5.945, 10.205, 1.679], [10.311, 8.646, 3.68], [9.5, 2.668, 0.11], [2.799, 0.065, 8.8], [7.483, 7.943, 4.557], [6.587, 9.892, 6.587]], "O": [[1.064, 4.16, 0.906], [0.483, 0.966, 7.595], [8.624, 0.697, 1.663], [5.363, 0.911, 7.922], [6.991, 3.912, 0.068], [3.439, 0.909, 6.116], [7.733, 3.175, 4.699], [8.356, 7.831, 2.092], [4.591, 4.184, 7.253], [0.252, 5.918, 5.24], [5.914, 1.584, 5.501], [7.012, 1.101, 10.384], [0.767, 6.536, 10.302], [10.532, 8.879, 0.988], [4.79, 4.743, 9.776], [5.226, 9.436, 4.346], [1.779, 8.122, 5.42], [8.214, 5.573, 3.816], [0.488, 1.898, 2.29], [3.131, 6.036, 1.146], [7.164, 5.077, 8.554], [4.113, 8.727, 7.492], [10.215, 9.645, 6.163], [3.635, 6.171, 5.851], [1.974, 8.328, 2.207], [2.085, 7.53, 8.147], [4.38, 8.206, 2.263], [0.031, 5.954, 7.896], [8.142, 3.515, 2.21], [0.588, 9.486, 9.305], [3.251, 8.333, 10.561], [9.447, 0.105, 9.957], [9.591, 3.949, 6.524]], "Si": [[6.742, 9.414, 4.955], [3.736, 4.132, 8.647], [8.862, 2.571, 6.075], [6.621, 0.923, 6.83], [4.397, 1.684, 2.07], [6.324, 5.137, 9.956], [7.611, 6.396, 5.074], [0.395, 8.09, 2.284], [1.366, 6.136, 8.787], [0.596, 9.1, 5.011], [2.632, 4.637, 1.757], [8.461, 3.918, 0.68], [0.603, 5.384, 3.748], [10.007, 5.527, 6.547], [8.569, 1.151, 0.144], [0.416, 2.402, 3.891], [4.765, 5.045, 5.906], [9.909, 9.253, 10.252], [3.181, 3.596, 3.841], [4.748, 9.701, 2.813], [7.143, 6.177, 7.386], [0.109, 0.483, 6.058], [3.185, 7.693, 1.322], [3.772, 1.147, 7.667], [5.772, 0.062, 0.073], [2.742, 0.811, 4.601], [6.887, 8.045, 9.699], [0.401, 2.438, 0.755], [8.57, 8.732, 3.491], [8.659, 4.06, 3.59], [1.019, 0.364, 8.999], [3.057, 1.399, 10.019], [8.242, 6.991, 0.711], [5.733, 9.061, 7.804], [0.132, 5.651, 0.786], [5.993, 2.691, 4.356]]}}, "structure_relaxed_by_dft": {"cubic_cell_side_angstrom": 10.679, "positions_angstrom": {"Al": [[2.907, 8.854, 8.962], [2.947, 7.549, 6.517], [7.177, 0.575, 2.576]], "N": [[6.471, 7.549, 8.092], [2.087, 2.419, 4.42], [5.942, 2.006, 2.818], [5.867, 9.461, 9.533], [0.283, 6.358, 2.328], [6.649, 6.648, 0.065], [2.225, 4.944, 3.416], [8.033, 1.687, 7.161], [10.06, 1.737, 5.149], [1.337, 1.449, 10.378], [4.712, 3.856, 4.59], [1.312, 10.643, 4.908], [3.442, 2.434, 8.719], [6.274, 5.744, 5.915], [7.834, 10.251, 3.928], [10.341, 3.941, 3.691], [3.651, 0.422, 3.126], [8.56, 8.167, 10.112], [3.496, 3.206, 2.11], [9.14, 5.468, 0.576], [8.558, 6.392, 6.476], [4.326, 1.09, 0.399], [2.28, 4.83, 8.8], [5.938, 10.192, 1.674], [10.296, 8.643, 3.666], [9.486, 2.658, 0.09], [2.786, 0.065, 8.779], [7.477, 7.941, 4.542], [6.589, 9.878, 6.585]], "O": [[1.057, 4.148, 0.918], [0.469, 0.962, 7.593], [8.621, 0.656, 1.624], [5.351, 0.902, 7.911], [6.967, 3.908, 0.096], [3.445, 0.904, 6.101], [7.729, 3.173, 4.701], [8.349, 7.828, 2.081], [4.584, 4.188, 7.248], [0.249, 5.928, 5.242], [5.925, 1.576, 5.49], [7.012, 1.093, 10.345], [0.769, 6.538, 10.292], [10.517, 8.874, 0.98], [4.762, 4.73, 9.769], [5.219, 9.415, 4.347], [1.779, 8.113, 5.409], [8.189, 5.567, 3.795], [0.476, 1.888, 2.294], [3.125, 6.03, 1.138], [7.138, 5.061, 8.542], [4.086, 8.721, 7.468], [10.188, 9.621, 6.159], [3.609, 6.147, 5.826], [1.981, 8.325, 2.198], [2.091, 7.488, 8.124], [4.388, 8.179, 2.268], [0.001, 5.963, 7.91], [8.162, 3.483, 2.213], [0.617, 9.44, 9.279], [3.256, 8.325, 10.538], [9.479, 0.106, 9.907], [9.592, 3.954, 6.529]], "Si": [[6.738, 9.412, 4.95], [3.715, 4.125, 8.632], [8.852, 2.58, 6.087], [6.619, 0.924, 6.829], [4.396, 1.687, 2.062], [6.298, 5.123, 9.951], [7.59, 6.393, 5.054], [0.402, 8.085, 2.276], [1.352, 6.119, 8.777], [0.592, 9.087, 5.003], [2.632, 4.633, 1.761], [8.449, 3.904, 0.678], [0.611, 5.386, 3.753], [9.985, 5.537, 6.546], [8.571, 1.141, 0.112], [0.416, 2.395, 3.895], [4.752, 5.031, 5.889], [9.902, 9.217, 10.217], [3.175, 3.591, 3.842], [4.747, 9.684, 2.809], [7.118, 6.161, 7.372], [0.095, 0.483, 6.059], [3.193, 7.682, 1.316], [3.762, 1.143, 7.653], [5.764, 0.064, 0.068], [2.734, 0.808, 4.592], [6.862, 8.029, 9.68], [0.394, 2.426, 0.76], [8.56, 8.734, 3.476], [8.661, 4.057, 3.591], [1.0, 0.364, 9.0], [3.054, 1.396, 10.001], [8.226, 6.976, 0.709], [5.708, 9.054, 7.789], [0.135, 5.646, 0.792], [5.996, 2.685, 4.348]]}}, "run_times": ["melt and quench on the learned potential PET-MAD-S 1.6 (with VASP's single points, to correct its pressure), 6 runs (98 to 103 atoms): 5,104 to 6,207 s each on 4 vCPUs (AMD EPYC).", "r²SCAN+rVV10 relaxation in VASP, 6 runs (98 to 103 atoms): 171 to 630 s each on 16 vCPUs (AMD EPYC, Intel Xeon).", "r²SCAN response to a field in VASP, 4 runs (98 to 103 atoms): 836 to 994 s each on 16 vCPUs (AMD EPYC).", "r²SCAN+rVV10 force constants in VASP, 4 runs (98 to 103 atoms): 359 to 651 s each on 16 vCPUs (AMD EPYC).", "r²SCAN+rVV10 elastic constants in VASP, 6 runs (98 to 103 atoms): 542 to 917 s each on 16 vCPUs (AMD EPYC, Intel Xeon).", "HSE06 levels in VASP, 4 runs (98 to 103 atoms): 90 to 147 s each on 16 vCPUs (AMD EPYC, Intel Xeon).", "r²SCAN optical spectrum in VASP, 4 runs (98 to 103 atoms): 350 to 588 s each on 16 vCPUs (AMD EPYC, Intel Xeon)."]}